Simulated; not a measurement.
{"formula": "CaP2O6", "space_group": "P2_1/c", "property": "dielectric response", "method": {"name": "r²SCAN perturbation theory, at 0 K", "program": "dft", "known_error": "In our tests against measurements, in r²SCAN, electronic permittivities of main-group and closed-shell compounds were typically 4% too high (65 crystals), and static ones under 20 were 4% off (85, mostly measured at room temperature)."}, "notes": ["The indices and the reflectance, at normal incidence, hold well below the gap and above the vibrations, and the polarisability is by Clausius and Mossotti's relation. A single permittivity is a mean over directions, and the single index and the reflectance follow from the mean electronic permittivity. The principal indices are listed lowest first, and the birefringence is their spread.", "Tensors have x along a and y in the plane of a and b, and a Born tensor is that of the atom at its site's listed position, with a row for each direction of the field. An element's sites are numbered in the structure's order.", "The listed frequencies are harmonic, at Γ and transverse, with each degenerate set given once. Stability away from Γ wasn't calculated.", "The remaining notes are on the crystal's structure and ground state.", "The gap in r²SCAN is typically 20 to 30% too narrow, by our tests."], "structure": {"cell": {"a": 7.002, "b": 7.732, "c": 16.988, "beta": 90.39}, "sites": [["Ca", "4e", 0.0174, 0.1348, 0.3282], ["Ca", "4e", 0.4759, 0.6132, 0.1035], ["P", "4e", 0.1403, 0.1996, 0.537], ["P", "4e", 0.2187, 0.0085, 0.145], ["P", "4e", 0.2673, 0.7138, 0.9115], ["P", "4e", 0.3717, 0.5004, 0.3051], ["O", "4e", 0.0579, 0.0658, 0.1952], ["O", "4e", 0.0819, 0.7417, 0.9626], ["O", "4e", 0.1797, 0.0548, 0.5931], ["O", "4e", 0.1948, 0.1782, 0.4531], ["O", "4e", 0.2231, 0.676, 0.6187], ["O", "4e", 0.2334, 0.1234, 0.0669], ["O", "4e", 0.24, 0.5928, 0.8436], ["O", "4e", 0.2977, 0.5926, 0.3835], ["O", "4e", 0.2994, 0.5802, 0.2312], ["O", "4e", 0.3427, 0.1886, 0.8182], ["O", "4e", 0.4084, 0.0543, 0.1916], ["O", "4e", 0.4254, 0.661, 0.9662]], "relaxed_in": "r²SCAN", "starting_structure": "a measured one from the Crystallography Open Database"}, "values": {"static_permittivity": 6.69, "electronic_permittivity": 2.56, "ionic_permittivity": 4.14, "refractive_index": 1.6, "principal_refractive_indices": [1.59, 1.599, 1.609], "birefringence": 0.019, "reflectance_below_the_gap": 0.053, "electronic_polarisability_Å3_per_formula_unit": 9.38, "static_permittivity_tensor": [[7.4, 0, 0.05], [0, 6.79, 0], [0.05, 0, 5.89]], "electronic_permittivity_tensor": [[2.59, 0, 0], [0, 2.56, 0], [0, 0, 2.53]], "born_charges_e": [{"site": "Ca1", "mean": 2.54, "tensor": [[2.55, -0.14, -0.09], [-0.04, 2.4, 0.04], [0.27, -0.02, 2.67]]}, {"site": "Ca2", "mean": 2.51, "tensor": [[2.54, -0.1, 0.03], [0.02, 2.47, 0.26], [-0.23, 0.13, 2.54]]}, {"site": "P1", "mean": 3.63, "tensor": [[3.86, -0.09, 0], [0.21, 3.59, 0.08], [-0.11, 0.61, 3.45]]}, {"site": "P2", "mean": 3.55, "tensor": [[3.67, -0.09, 0.59], [-0.07, 3.71, -0.45], [-0.12, -0.04, 3.27]]}, {"site": "P3", "mean": 3.52, "tensor": [[3.78, 0.05, -0.32], [-0.06, 3.66, -0.11], [0.04, -0.64, 3.14]]}, {"site": "P4", "mean": 3.63, "tensor": [[3.8, 0.05, -0.12], [-0.26, 3.61, 0.49], [0.19, -0.07, 3.48]]}, {"site": "O1", "mean": -1.5, "tensor": [[-1.63, 0.24, 0.45], [0.15, -1.18, -0.1], [0.44, -0.21, -1.69]]}, {"site": "O2", "mean": -1.77, "tensor": [[-3.2, -0.09, 0.69], [-0.04, -0.95, -0.06], [0.55, 0.03, -1.17]]}, {"site": "O3", "mean": -1.55, "tensor": [[-1.43, 0.21, -0.08], [0.14, -1.8, 0.6], [-0.02, 0.35, -1.43]]}, {"site": "O4", "mean": -1.56, "tensor": [[-1.36, 0.07, 0.24], [0.04, -1.13, -0.17], [0.21, -0.21, -2.19]]}, {"site": "O5", "mean": -1.58, "tensor": [[-1.34, 0.03, 0.01], [-0.07, -2.29, 0.22], [0.1, 0.23, -1.1]]}, {"site": "O6", "mean": -1.74, "tensor": [[-1.12, 0.53, -0.34], [0.35, -2.32, 1.11], [-0.11, 1.07, -1.78]]}, {"site": "O7", "mean": -1.49, "tensor": [[-1.31, -0.12, -0.08], [-0.15, -1.72, -0.42], [-0.16, -0.26, -1.44]]}, {"site": "O8", "mean": -1.75, "tensor": [[-1.19, 0.6, 0.52], [0.4, -2.31, -1.03], [0.29, -1.02, -1.75]]}, {"site": "O9", "mean": -1.55, "tensor": [[-1.44, 0.18, -0.29], [0.11, -1.17, 0.23], [-0.28, 0.42, -2.04]]}, {"site": "O10", "mean": -1.56, "tensor": [[-1.3, 0.16, -0.04], [0.06, -2.22, -0.32], [-0.06, -0.29, -1.15]]}, {"site": "O11", "mean": -1.78, "tensor": [[-3.18, 0.08, -0.69], [-0.01, -1.04, 0], [-0.55, -0.09, -1.11]]}, {"site": "O12", "mean": -1.56, "tensor": [[-1.69, 0.26, -0.48], [0.26, -1.29, 0.13], [-0.44, 0.25, -1.71]]}], "infrared_active_frequencies_cm-1": [60, 63, 75, 85, 87, 88, 111, 113, 124, 135, 137, 144, 147, 154, 155, 157, 164, 168, 175, 183, 185, 198, 198, 204, 205, 205, 215, 217, 221, 232, 237, 240, 240, 248, 266, 291, 295, 311, 315, 318, 325, 329, 336, 349, 351, 376, 377, 381, 383, 397, 401, 406, 407, 409, 417, 460, 461, 463, 466, 499, 502, 502, 509, 512, 515, 532, 533, 541, 549, 557, 557, 590, 593, 673, 674, 713, 714, 741, 747, 784, 785, 927, 927, 1031, 1045, 1056, 1065, 1066, 1067, 1103, 1104, 1112, 1113, 1122, 1127, 1156, 1158, 1201, 1204, 1237, 1248, 1249, 1253, 1307, 1307], "permittivity_that_each_adds": [0.02, 0.02, 0.08, 0.01, 0.01, 0.02, 0.06, 0.09, 0.3, 0.0, 0.01, 0.05, 0.04, 0.04, 0.02, 0.02, 0.26, 0.07, 0.0, 0.0, 0.01, 0.05, 0.16, 0.04, 0.0, 0.1, 0.03, 0.26, 0.01, 0.11, 0.04, 0.05, 0.27, 0.41, 0.04, 0.0, 0.04, 0.0, 0.01, 0.01, 0.0, 0.0, 0.0, 0.0, 0.0, 0.01, 0.01, 0.01, 0.0, 0.04, 0.0, 0.0, 0.01, 0.01, 0.0, 0.08, 0.01, 0.18, 0.01, 0.09, 0.0, 0.0, 0.0, 0.11, 0.08, 0.02, 0.0, 0.02, 0.05, 0.01, 0.01, 0.0, 0.0, 0.01, 0.0, 0.0, 0.01, 0.02, 0.0, 0.0, 0.02, 0.0, 0.1, 0.06, 0.12, 0.0, 0.0, 0.02, 0.0, 0.05, 0.01, 0.0, 0.02, 0.0, 0.0, 0.0, 0.0, 0.02, 0.0, 0.03, 0.04, 0.02, 0.01, 0.0, 0.0], "other_optical_frequencies_cm-1": [57, 64, 65, 66, 84, 87, 88, 90, 95, 106, 118, 119, 127, 127, 140, 145, 157, 158, 161, 166, 176, 186, 187, 188, 195, 198, 200, 202, 206, 215, 219, 220, 222, 232, 236, 243, 247, 261, 287, 289, 306, 314, 321, 324, 330, 339, 355, 359, 367, 369, 373, 376, 398, 401, 402, 405, 417, 423, 458, 462, 470, 473, 494, 494, 507, 511, 522, 524, 533, 536, 540, 552, 557, 565, 594, 594, 679, 680, 706, 707, 745, 746, 790, 794, 927, 927, 1035, 1044, 1049, 1059, 1069, 1069, 1104, 1106, 1116, 1117, 1119, 1122, 1170, 1170, 1211, 1218, 1228, 1237, 1240, 1253, 1261, 1313], "highest_polar_longitudinal_frequency_cm-1": 1315}, "measured": ["Measured: refractive index 1.587 (β, at 589 nm, middle principal value).", "Measured: refractive index 1.596 (β, at 589 nm, greatest principal value)."], "ground_state": {"method": "r²SCAN", "program": "dft", "energy_above_hull_meV_per_atom": 0, "magnetic_order": "none"}, "notes_on_the_results": {"notes": ["Of the 4.14 that the ions add to the mean permittivity, 0.41 comes from the vibration at 248 cm⁻¹ (kinetic energy 64% Ca and 30% O). The lowest vibration that adds 0.1 or more is at 124 cm⁻¹ (58% O, 25% Ca and 16% P), and adds 0.30. The polar vibrations' mean frequency, weighted by what each adds and taken over inverse squares, is 195 cm⁻¹. That leaves out those under 75 cm⁻¹, which together add only 0.04.", "The lowest optical vibration's kinetic energy is 71% O, 18% P and 11% Ca, and the highest one's 55% O and 45% P.", "The structure's symmetry forbids piezoelectricity."]}, "run_times": {"this_property": ["r²SCAN DFPT Γ-point phonons, permittivity and Born charges with their ground state (72 atoms, 12 k-points, further k-points of its own for the field's response): 11 min on 16 vCPUs (Intel Xeon)."]}}